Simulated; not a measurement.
{"formula": "CH5S", "space_group": "Cc", "property": "relaxed structure and formation energy", "method": {"name": "r²SCAN+rVV10", "program": "dft", "known_error": "On molecular and organic crystals with hydrogen in our tests, none with a Hubbard U, it put 14 formation energies 0.1 eV per atom below their measured enthalpies, and made volumes 5% too small, on average. Its competing phases and elements may have used any of our builds. Put on one zero, their energies agreed within 0.13 meV per atom in nine of ten, but about one magnetic run in fifty ended in another state."}, "notes": ["The hull is built from a list of measured and predicted phases of these elements, in the same method. Most of those were relaxed by a learned potential and then loosely by DFT, which in a few left the potential's cell as it was.", "The formation energy leaves out zero-point energy, which matters with so much hydrogen.", "An organic compound can lie far above the hull and still keep, since its bonds change only over high barriers.", "A label such as H1 counts that element's sites, in the structure's order.", "The formation energy is relative to graphite, H₂ molecules and orthorhombic S₈.", "Our list of phases has no other structure of this formula, so none was compared."], "caution": "Some of these results are doubtful; see the notes after them.", "structure": {"cell": {"a": 7.581, "b": 10.286, "c": 4.641, "beta": 120.52}, "sites": [["C", "4a", 0, 0.1447, 0], ["H", "4a", 0.0262, 0.2005, 0.2178], ["H", "4a", 0.117, 0.1689, 0.9386], ["H", "4a", 0.1552, 0.4081, 0.5853], ["H", "4a", 0.3495, 0.3317, 0.2885], ["H", "4a", 0.5083, 0.4588, 0.5549], ["S", "4a", 0.4811, 0.0219, 0.9419]], "relaxed_in": "r²SCAN+rVV10", "before_relaxation": {"source": "a calculated one from the Alexandria database", "space_group": "Cc", "cell": {"a": 7.964, "b": 11.041, "c": 4.637, "beta": 110.44}, "sites": [["C", "4a", 0, 0.1526, 0], ["H", "4a", 0.002, 0.2075, 0.1983], ["H", "4a", 0.1314, 0.1572, 0.9733], ["H", "4a", 0.1468, 0.4093, 0.571], ["H", "4a", 0.3971, 0.3122, 0.2917], ["H", "4a", 0.4708, 0.442, 0.5368], ["S", "4a", 0.4994, 0.0198, 0.9833]]}}, "values": {"formation_energy_eV_per_atom": -0.169, "energy_above_hull_meV_per_atom": 53, "cohesive_energy_eV_per_atom": 3.38, "band_gap_eV": 0.0, "states_at_fermi_level_per_eV_per_atom": 0.03, "unenhanced_sommerfeld_coefficient_mJ_per_K2_per_mol_of_atoms": 0.08, "density_g_per_cm3": 1.05, "volume_Å3_per_atom": 11.13, "magnetic_order": "none", "dimensions_of_bonding": 1, "is_polar": true, "nearest_neighbours_Å": {"C–H": 1.09, "H–S": 1.35}, "neighbours": {"C": "4 H at 1.09 Å", "H1, H2, H4 and H5": "1 C at 1.09 Å", "H3": "1 S at 1.35 Å", "S": "1 H at 1.35 Å and 2 S at 2.36 Å (S–S–S 158°)"}, "lowest_mixture_of_other_formulas": [{"formula": "CH4", "space_group": "I-43m", "share_of_atoms": 0.714, "formation_energy_eV_per_atom": -0.258, "structure_is_from": "the Materials Project"}, {"formula": "H2S", "space_group": "Pbcm", "share_of_atoms": 0.214, "formation_energy_eV_per_atom": -0.175, "structure_is_from": "the Materials Project"}, {"formula": "S", "share_of_atoms": 0.071}], "energy_above_that_mixture_meV_per_atom": 53}, "notes_on_the_results": {"notes": ["DFT reaches this structure both by itself and after a learned potential has taken the relaxation's first steps. No distortion of lower symmetry was looked for, except any that an order of spins or orbitals brings, so the crystal may be unstable against one.", "The states at the Fermi level are averaged over about 0.1 eV. Its bands overlap so little that this average may be what gives it most of them, so they and the Sommerfeld coefficient are only rough.", "The strongest bonds, judged by their lengths, form chains and separate CH₄ groups, and the shortest contact between those is H–H at 2.37 Å. That joins two of one kind of part, and not parts of different kinds. Between atoms other than H it is C–S at 3.58 Å.", "No moments survive from a start with parallel spins.", "Any gap is under 0.05 eV, as the valence and conduction bands touch or nearly do.", "Its bands, in r²SCAN+rVV10, touch or overlap only slightly, and that functional can close a real gap."]}, "run_times": {"relaxation_and_ground_state": ["The learned potential PET-MAD, first guess at the structure, which DFT may not use (14 atoms): 27 s on 4 vCPUs (AMD EPYC).", "r²SCAN+rVV10 single point, 2 runs (14 atoms, spin-polarised): 20 s (60 k-points) and 22 s (45 k-points) on 4 vCPUs (Intel Xeon).", "r²SCAN+rVV10 single point, 2 runs (14 atoms, 240 k-points, light settings): 11 s (spin-polarised) and 11 s on 16 vCPUs (Intel Xeon).", "r²SCAN+rVV10 relaxation, 7 runs (14 atoms): from 4 s (240 k-points, 2 steps) to 43 s (240 k-points, 17 steps) on 16 vCPUs, summing to 1.8 min.", "r²SCAN+rVV10 single point with band energies, 3 runs (14 atoms, 324 k-points): from 9 s (bands at 29 k-points) to 30 s (bands at 1,356 k-points) on 16 vCPUs (Intel Xeon), summing to 57 s.", "Together these used 54 vCPU-minutes."]}}